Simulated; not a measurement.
{"material": "amorphous Nd₀.₉La₀.₁O₁.₅ on 4H-SiC", "family": "amorphous insulators on GaN and silicon carbide", "design": {"channel": "4H-SiC", "host": "Nd", "guest": "La", "share": 0.1, "nitrogen": 0}, "what": "one cell of amorphous Nd₀.₉La₀.₁O₁.₅", "formula": "La4Nd34O57", "method": "Quenched from the melt with the learned potential PET-MAD, which also gave the vibrations, and relaxed with its cell in r²SCAN (our DFT code). The gap with vibrations is from one snapshot, so its difference from the gap at rest is noisy. A gap is at Γ. It passes over one filled level for every 20 anions, and up to as many empty ones that are spread over fewer than ten atoms. The optical permittivity is from r²SCAN in VASP.", "check_against_measurements": {"summary": "Barriers for holes were compared with 18 photoemission values from three groups, mostly of simple oxides on GaN. A change of insulator within one group's values was 0.63 eV off, against 1.03 eV for predicting no change, but among the metal oxides alone it was hardly better than predicting no change. Barriers for electrons failed the same check (1.6 eV off, no better than no change), and oxynitrides, the interface's own dipole and the other properties are unchecked.", "properties": {"barrier for holes": {"bar": "missed, with an error in a change of 0.63 eV, where 0.5 was allowed and predicting no change gives 1.03", "least_change_taken_as_resolved": "0.65 eV"}}, "failed": {"barrier for electrons": "an error in a change of 1.63 eV, against a bar of 0.50 and 1.60 for predicting no change"}}, "known_limit": "Against 12 measured cases on GaN and SiC, ten of this method's conduction edges were within about 0.8 eV, as often high as low. MgO's was about 3 eV too low, and that of an oxide of Al and Ti 1.5 eV too high. So a change in the barrier for electrons between insulators was no better than predicting none. Where our DFT code holds a lanthanide's 4f shell in the core, it uses pslibrary's PAW files with an added f projector. That projector was set by agreement with VASP, so a repeat in VASP isn't wholly independent.", "caveats": ["The learned potential treated Nd as La. DFT has Nd with its 4f shell in the core, so the edges leave out any 4f levels.", "By our own rule, a cell is partly crystallised if its cations' strongest Bragg peak is over half a perfect crystal's. Glassy ones have 0.15 to 0.4 of it, and some lie between.", "The hybrid's gaps of these glasses can miss those of real films by about 2 eV either way. Silica's is 9.9 eV against a measured 8.9 (Afanas'ev and Stesmans, 2000), and MgO's barriers on GaN are 2.3 eV for holes and 0.1 for electrons, against a measured 1.2 and 2.8 (Supardan and colleagues, 2019)."], "quench_ps": 14.4, "partly_crystallised": false, "density_g_cm3": 6.642, "optical_permittivity_zz": 4.225, "gap_ev": {"r2scan": 3.345, "hse06": 4.299, "dielectric_dependent_pbe0": 4.921, "dielectric_dependent_pbe0_with_vibrations": 4.724}, "cations": {"La": {"anions_around": 6.0, "median_bond_angstrom": 2.428}, "Nd": {"anions_around": 6.441, "median_bond_angstrom": 2.416}}, "largest_force_left_ev_angstrom": 0.017, "structure_from_learned_potential": {"lattice_angstrom": [[11.887, 0.0, 0.0], [0.0, 11.887, 0.0], [0.0, 0.0, 11.887]], "sites_fractional": [["Nd", 0.2792, 0.354, 0.1081], ["Nd", 0.2, 0.7193, 0.356], ["O", 0.0075, 0.9744, 0.9379], ["La", 0.2906, 0.5203, 0.7243], ["O", 0.5727, 0.4842, 0.197], ["O", 0.4201, 0.2701, 0.9908], ["O", 0.3227, 0.5233, 0.2039], ["Nd", 0.4777, 0.6489, 0.2351], ["O", 0.8825, 0.4947, 0.9742], ["Nd", 0.2775, 0.448, 0.3899], ["O", 0.6808, 0.0642, 0.9157], ["O", 0.0797, 0.056, 0.5561], ["Nd", 0.0106, 0.9007, 0.1531], ["O", 0.126, 0.2578, 0.7388], ["O", 0.614, 0.2076, 0.6931], ["O", 0.4396, 0.0355, 0.9344], ["O", 0.1452, 0.6307, 0.7908], ["O", 0.1473, 0.2962, 0.4237], ["O", 0.447, 0.6267, 0.7044], ["Nd", 0.0523, 0.3303, 0.5837], ["La", 0.8201, 0.9139, 0.9109], ["O", 0.6783, 0.2582, 0.1895], ["Nd", 0.0246, 0.6423, 0.6199], ["O", 0.1195, 0.494, 0.0356], ["Nd", 0.4479, 0.2327, 0.5834], ["O", 0.9175, 0.7751, 0.7678], ["Nd", 0.564, 0.3435, 0.3309], ["O", 0.8749, 0.2534, 0.6608], ["O", 0.8964, 0.7576, 0.5075], ["Nd", 0.7561, 0.8248, 0.6317], ["La", 0.5308, 0.6025, 0.5316], ["Nd", 0.7692, 0.2166, 0.8318], ["Nd", 0.0156, 0.0911, 0.7491], ["Nd", 0.052, 0.1497, 0.0601], ["O", 0.3741, 0.5341, 0.9233], ["O", 0.8236, 0.0164, 0.7158], ["O", 0.5618, 0.9922, 0.2008], ["Nd", 0.1245, 0.8194, 0.8598], ["O", 0.4411, 0.419, 0.5028], ["O", 0.9417, 0.2274, 0.9158], ["O", 0.6048, 0.9478, 0.5818], ["Nd", 0.9811, 0.9254, 0.4445], ["Nd", 0.2016, 0.1323, 0.3159], ["Nd", 0.0386, 0.4025, 0.8843], ["O", 0.3889, 0.0783, 0.6849], ["O", 0.1692, 0.4967, 0.5715], ["O", 0.1128, 0.2805, 0.1951], ["Nd", 0.7542, 0.131, 0.5534], ["O", 0.3133, 0.7663, 0.1982], ["O", 0.9258, 0.4925, 0.7283], ["O", 0.1168, 0.8885, 0.3177], ["O", 0.1823, 0.992, 0.7725], ["O", 0.1437, 0.7957, 0.5434], ["Nd", 0.2499, 0.9601, 0.5897], ["Nd", 0.7033, 0.8316, 0.1667], ["Nd", 0.5546, 0.0046, 0.7707], ["O", 0.6321, 0.5505, 0.9171], ["O", 0.1744, 0.2619, 0.9655], ["O", 0.6542, 0.3026, 0.9556], ["O", 0.8901, 0.7638, 0.2434], ["O", 0.8152, 0.7416, 0.0118], ["Nd", 0.5356, 0.9825, 0.3995], ["Nd", 0.5654, 0.1463, 0.0558], ["Nd", 0.8037, 0.6204, 0.8427], ["Nd", 0.3699, 0.9172, 0.0864], ["Nd", 0.7185, 0.4368, 0.0857], ["O", 0.3773, 0.6418, 0.4138], ["O", 0.5872, 0.1689, 0.4405], ["O", 0.0913, 0.561, 0.2992], ["O", 0.8233, 0.9799, 0.1162], ["O", 0.7877, 0.9932, 0.4139], ["O", 0.5326, 0.7662, 0.0777], ["O", 0.3753, 0.327, 0.7431], ["O", 0.8493, 0.2588, 0.4137], ["Nd", 0.2993, 0.1658, 0.8492], ["Nd", 0.9662, 0.6122, 0.113], ["La", 0.7852, 0.4318, 0.5894], ["Nd", 0.2534, 0.634, 0.0463], ["O", 0.9947, 0.0798, 0.2614], ["O", 0.0907, 0.7551, 0.0452], ["O", 0.3187, 0.7953, 0.9369], ["O", 0.6324, 0.7395, 0.3436], ["O", 0.2136, 0.0448, 0.127], ["O", 0.9259, 0.4972, 0.4859], ["Nd", 0.9857, 0.3844, 0.3146], ["Nd", 0.804, 0.1214, 0.2676], ["O", 0.3589, 0.2863, 0.2878], ["Nd", 0.5055, 0.7046, 0.8876], ["O", 0.6528, 0.8241, 0.8091], ["Nd", 0.5068, 0.3988, 0.8712], ["Nd", 0.8072, 0.6348, 0.3768], ["O", 0.7169, 0.6227, 0.637], ["O", 0.8494, 0.4996, 0.2281], ["O", 0.6662, 0.4836, 0.4419], ["O", 0.3484, 0.0347, 0.432]]}, "structure_after_r2scan": {"lattice_angstrom": [[11.694, 0.042, -0.288], [0.042, 11.391, -0.327], [-0.288, -0.327, 11.975]], "sites_fractional": [["Nd", 0.2928, 0.3658, 0.0989], ["Nd", 0.2072, 0.7279, 0.352], ["O", 0.0117, 0.9838, 0.9438], ["La", 0.2719, 0.4893, 0.7316], ["O", 0.5626, 0.4865, 0.1927], ["O", 0.4252, 0.2632, 0.9876], ["O", 0.3125, 0.5394, 0.216], ["Nd", 0.4798, 0.6579, 0.2477], ["O", 0.8761, 0.4884, 0.9715], ["Nd", 0.2726, 0.4423, 0.3846], ["O", 0.6836, 0.0646, 0.9093], ["O", 0.0492, 0.0657, 0.5596], ["Nd", 0.0211, 0.9186, 0.1583], ["O", 0.1236, 0.267, 0.7344], ["O", 0.6144, 0.192, 0.6869], ["O", 0.4445, 0.0224, 0.9278], ["O", 0.1409, 0.6316, 0.7849], ["O", 0.1538, 0.2847, 0.4195], ["O", 0.449, 0.5772, 0.7322], ["Nd", 0.0428, 0.3005, 0.5673], ["La", 0.8237, 0.9152, 0.9207], ["O", 0.6838, 0.2645, 0.1887], ["Nd", 0.0271, 0.6336, 0.6144], ["O", 0.1158, 0.505, 0.0327], ["Nd", 0.4474, 0.2111, 0.5727], ["O", 0.9124, 0.7734, 0.7802], ["Nd", 0.559, 0.3429, 0.325], ["O", 0.8694, 0.2485, 0.6658], ["O", 0.8854, 0.752, 0.5147], ["Nd", 0.7582, 0.8154, 0.6448], ["La", 0.5182, 0.589, 0.5553], ["Nd", 0.7638, 0.2177, 0.8276], ["Nd", 0.0102, 0.0944, 0.7569], ["Nd", 0.0615, 0.1666, 0.0555], ["O", 0.3652, 0.5183, 0.9492], ["O", 0.8205, 0.0126, 0.7218], ["O", 0.5601, 0.999, 0.1944], ["Nd", 0.1253, 0.8222, 0.8658], ["O", 0.4394, 0.4038, 0.4981], ["O", 0.9427, 0.2272, 0.9081], ["O", 0.6158, 0.9428, 0.5739], ["Nd", 0.969, 0.9064, 0.4361], ["Nd", 0.2145, 0.1317, 0.3037], ["Nd", 0.0331, 0.4039, 0.8779], ["O", 0.3841, 0.0588, 0.6799], ["O", 0.1642, 0.4838, 0.5697], ["O", 0.1347, 0.3063, 0.1934], ["Nd", 0.7555, 0.1169, 0.555], ["O", 0.3219, 0.7861, 0.2079], ["O", 0.9229, 0.4935, 0.7254], ["O", 0.127, 0.9235, 0.3309], ["O", 0.176, 0.9848, 0.7652], ["O", 0.1359, 0.794, 0.5314], ["Nd", 0.2272, 0.9728, 0.5768], ["Nd", 0.709, 0.838, 0.1702], ["Nd", 0.5555, 0.9984, 0.7631], ["O", 0.6303, 0.5517, 0.9236], ["O", 0.1808, 0.2655, 0.9561], ["O", 0.6543, 0.3048, 0.9539], ["O", 0.9092, 0.7797, 0.2593], ["O", 0.8138, 0.7374, 0.0219], ["Nd", 0.544, 0.9749, 0.3912], ["Nd", 0.5751, 0.147, 0.0469], ["Nd", 0.7978, 0.6148, 0.8439], ["Nd", 0.3805, 0.9239, 0.0865], ["Nd", 0.7117, 0.4452, 0.0854], ["O", 0.3803, 0.6564, 0.4262], ["O", 0.5963, 0.1705, 0.4363], ["O", 0.097, 0.5615, 0.3175], ["O", 0.8251, 0.9868, 0.1194], ["O", 0.785, 0.9912, 0.3961], ["O", 0.5334, 0.7609, 0.0871], ["O", 0.3788, 0.3057, 0.739], ["O", 0.8636, 0.2606, 0.4289], ["Nd", 0.3053, 0.1565, 0.8436], ["Nd", 0.965, 0.6157, 0.1099], ["La", 0.7869, 0.4264, 0.5789], ["Nd", 0.2537, 0.6442, 0.0557], ["O", 0.9985, 0.1237, 0.2388], ["O", 0.0875, 0.7627, 0.0507], ["O", 0.3158, 0.7914, 0.9417], ["O", 0.6399, 0.7619, 0.3338], ["O", 0.2119, 0.0392, 0.1208], ["O", 0.9241, 0.4983, 0.4808], ["Nd", 0.9946, 0.3846, 0.3101], ["Nd", 0.8084, 0.1341, 0.2725], ["O", 0.3682, 0.287, 0.2749], ["Nd", 0.502, 0.703, 0.8973], ["O", 0.6416, 0.8147, 0.8103], ["Nd", 0.5005, 0.3996, 0.8724], ["Nd", 0.8015, 0.6321, 0.3714], ["O", 0.7081, 0.6134, 0.6519], ["O", 0.8547, 0.5026, 0.2238], ["O", 0.6582, 0.4982, 0.4337], ["O", 0.3583, 0.0523, 0.4397]]}, "run_times": ["r²SCAN and HSE06 on the channel's crystal in our DFT code (8 atoms): 8 s on 16 vCPUs (Intel Xeon).", "melt, quench and vibrations of the glass with PET-MAD, 6 runs (95 atoms): 1,257 to 1,837 s each on 4 vCPUs (AMD EPYC).", "r²SCAN relaxation of the glass in our DFT code, 6 runs (95 atoms): 198 to 1,116 s each on 16 vCPUs (Intel Xeon).", "levels of the glass in our DFT code, once with HSE06 and twice with dielectric-dependent PBE0, 6 runs (95 atoms): 333 to 996 s each on 16 vCPUs (AMD EPYC, Intel Xeon).", "melt and quench of the insulator on the channel with PET-MAD, 10 runs (265 atoms): 1,030 to 1,501 s each on 16 vCPUs (AMD EPYC).", "r²SCAN relaxation of the stack in our DFT code, 10 runs (361 atoms): 321 to 881 s each on 16 vCPUs (Intel Xeon)."]}